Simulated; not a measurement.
{"formula": "Ba2Mn3As2O2", "space_group": "I4/mmm", "property": "magnetocrystalline anisotropy and orbital moments", "method": {"name": "r²SCAN with spin–orbit coupling, in the projected form, by second variation, summed by tetrahedra", "program": "dft", "known_error": "On 20 ferromagnetic metals in our tests, given their measured structures and orders, it had the measured easy direction for 16 and the anisotropy constant within a factor of two for 10, but another order can reverse its sign. r²SCAN has no unique form for spins that can tilt. On 60 random magnets with small cells, in the DFT code but with smearing, older PAW data and coarser k-meshes, the spin–orbit part in its multicollinear form, which we trust less, differed from the projected form's by a median of 21%, and had the other sign for 6. In the projected form, second variation came within 10% of self-consistent runs for 56 of the 58 of those that had both."}, "notes": ["These values belong to the calculated collinear order, which may well not be the real one, and another order would have others.", "The anisotropy is for 0 K, and includes the dipolar energy. We haven't tested the orbital moments against measurements.", "The remaining notes are on the crystal's structure and ground state.", "r²SCAN can give a metal moments that are too large, or that the real one lacks, and can choose the wrong order.", "r²SCAN's large moments on Mn made several metals' volumes over 5% too large in our tests."], "structure": {"cell": {"a": 4.213, "c": 19.961}, "sites": [["Ba", "4e", 0, 0, 0.411], ["Mn", "2a", 0, 0, 0], ["Mn", "4d", 0, 0.5, 0.25], ["As", "4e", 0, 0, 0.1766], ["O", "4c", 0, 0.5, 0]], "relaxed_in": "r²SCAN", "starting_structure": "a calculated one from the Materials Project"}, "values": {"anisotropy_constant_MJ_per_m3": 0.27, "anisotropy_energy_meV_per_magnetic_atom": 0.098, "easy_axis": "c", "hard_axis": "b", "direction_is_clear_of_the_k_point_error": true, "orbital_moments_μB": {"spins along c": {"Mn1": 0.0, "Mn2": 0.019}, "spins along a": {"Mn1": 0.003, "Mn2": 0.014}}}, "ground_state": {"method": "r²SCAN", "program": "dft", "energy_above_hull_meV_per_atom": 0, "magnetic_order": "antiferromagnetic"}, "notes_on_the_results": {"notes": ["In the calculated order, spins are opposed in all of the Mn2–Mn2 pairs at 2.98 Å and in none of the Mn1–Mn1 pairs at 4.21 Å. An element's sites are numbered as they come in the structure. The real crystal's pattern can be another.", "Spin–orbit coupling is added to the collinear state by second variation. In r²SCAN the spin moments within atomic spheres are Mn1 ±3.97, Mn2 ±3.96, O ±0.07 μB.", "The easiest direction is c. Spins along a cost 0.098 meV per magnetic atom more, and along b, the hardest, 0.110. The barrier between the first two is K = 0.266 MJ/m³, to within about 0.009 from the k-points and how they are summed. The order has less symmetry than the crystal, and these directions are for one of its domains.", "In meV per magnetic atom, the energy along a less that along c is made of +0.086 from spin–orbit coupling in second variation with smearing, +0.007 from removing the smearing and +0.005 from the dipolar fields between the atoms (without a sample's shape). Half the change in each element's spin–orbit energy is Ba +0.008, Mn +0.039, As +0.033, O +0.006. That splits what two elements cause together equally between them, and would add up to the first part if second order were exact.", "Orbital moments are means over a site's atoms, projected on orthogonalised (Löwdin) atomic orbitals, in second variation, and positive where parallel to the atom's spin.", "The dipolar part is summed over the spin density of the run without spin–orbit coupling. It leaves out each atom's field on itself, taking an atom to be all the points that lie nearest to it. With touching spheres as the atoms, it would be +0.017 meV per magnetic atom, in place of +0.005.", "In its projected form, r²SCAN sees the spin density only along the direction that is being tested, so a tilt of the spins away from that direction has no exchange field.", "The finest k-mesh has 1,344 points. The directions' energies are summed on it by tetrahedra, which have no smearing but converge more slowly with the k-mesh. The density, the spin and orbital moments and the elements' shares have a Gaussian smearing of 0.1 eV. The PAW data and the cutoff, of 594 eV, are the defaults of the DFT code."]}, "run_times": {"this_property": ["r²SCAN single point (18 atoms, 168 k-points, spin-polarised): 91 s on 8 vCPUs (Intel Xeon).", "NumPy and SciPy, dipolar sum over the spin density: 24 s on 8 vCPUs (Intel Xeon).", "r²SCAN single point with force-theorem magnetic anisotropy, continued from the converged state (18 atoms, 168 k-points, 1,344-point k-mesh for the non-self-consistent bands, spin-polarised): 18 min on 8 vCPUs (Intel Xeon).", "Together these used 2.6 vCPU-hours."]}}